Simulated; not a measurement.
{"formula": "Zn6VO4(PO4)3", "space_group": "P1", "property": "refractive index and optical absorption", "method": {"name": "r²SCAN by independent particles, moved to HSE06's gap, without excitons, local fields, phonons or spin–orbit coupling", "program": "dft", "known_error": "In our tests on 54 crystals with direct gaps over 1.2 eV, it missed the refractive index measured below the gap by 3% on average, while Abbe numbers were about a quarter too high, and absorption near the edge was often only half the measured."}, "notes": ["The onsets share the error of HSE06's gap. In our tests on 35 oxides of early transition metals to which it gave over 4 eV, HSE06's gap was always wider than the measured one, mostly an edge of absorption, by 1.0 eV on average.", "Coordinates of k are in the reciprocal axes of the conventional cell.", "The remaining notes are on the crystal's structure and ground state.", "In our tests on thirteen oxides of pentavalent V, the gap in r²SCAN was from 13% narrower than the measured one to 30% wider, and more often wider."], "values": {"refractive_index_at_long_wavelengths": 1.71, "electronic_permittivity": 2.92, "refractive_index_at_589_nm": 1.73, "refractive_index_at_589_nm_by_polarisation": {"at 52° from c": 1.71, "at 42° from b": 1.73, "at 44° from a": 1.76}, "birefringence_at_long_wavelengths": 0.048, "birefringence_at_589_nm": 0.052, "abbe_number": 43, "onset_of_direct_absorption_at_1_per_μm_eV": 5.22, "onset_above_band_gap_eV": 0.03, "onset_of_direct_absorption_at_10_per_μm_eV": 5.44, "direct_absorption_at_589_nm_per_μm": 0, "efficiency_of_an_ideal_solar_cell_0.5_μm_thick_by_direct_absorption_percent": 0.0}, "structure": {"cell": {"a": 5.323, "b": 8.305, "c": 8.361, "alpha": 74.06, "beta": 71.95, "gamma": 89.96}, "sites": [["Zn", "1a", 0, 0, 0], ["Zn", "1a", 0.0181, 0.466, 0.6331], ["Zn", "1a", 0.3714, 0.9214, 0.2596], ["Zn", "1a", 0.5797, 0.5081, 0.9887], ["Zn", "1a", 0.9057, 0.9586, 0.627], ["Zn", "1a", 0.9702, 0.4393, 0.2464], ["V", "1a", 0.3995, 0.2421, 0.39], ["P", "1a", 0.1358, 0.6871, 0.8657], ["P", "1a", 0.5656, 0.1793, 0.8752], ["P", "1a", 0.8088, 0.7451, 0.3808], ["O", "1a", 0.0413, 0.8613, 0.2231], ["O", "1a", 0.0338, 0.8656, 0.8357], ["O", "1a", 0.1657, 0.6335, 0.7027], ["O", "1a", 0.2455, 0.0415, 0.4345], ["O", "1a", 0.2663, 0.3151, 0.5611], ["O", "1a", 0.2661, 0.1815, 0.9314], ["O", "1a", 0.3289, 0.3766, 0.2096], ["O", "1a", 0.3839, 0.6917, 0.9183], ["O", "1a", 0.5739, 0.7372, 0.3154], ["O", "1a", 0.6366, 0.0666, 0.0383], ["O", "1a", 0.6896, 0.1185, 0.7163], ["O", "1a", 0.6938, 0.3622, 0.8342], ["O", "1a", 0.7308, 0.2409, 0.3341], ["O", "1a", 0.7538, 0.8056, 0.5417], ["O", "1a", 0.9083, 0.5656, 0.4214], ["O", "1a", 0.9125, 0.5653, 0.0258]], "relaxed_in": "r²SCAN", "starting_structure": "a calculated one from the Materials Project"}, "ground_state": {"method": "r²SCAN", "program": "dft", "energy_above_hull_meV_per_atom": 5, "magnetic_order": "none"}, "notes_on_the_results": {"notes": ["Every transition is moved up by 1.38 eV, which makes the least direct gap 5.21 eV, as in HSE06. The band gap in HSE06 is 5.19 eV, and without phonons nothing is absorbed between the two.", "The transition across r²SCAN's least direct gap, at the zone-boundary point k = (0.5, 0, 0), is weak: its Kane energy 2|p|²/m is 0.09 eV, as a mean over polarisations. The first transition at that point whose mean Kane energy is 1 eV or more lies 2.61 eV higher.", "Some polarisation reaches 1 per μm at 5.21 eV, and at 5.31 eV all of them do, a spread of 0.10 eV. The first polarisation lies at 34° from a and the last at 53° from a, 81° apart.", "Up to 12 eV, the mean ε₂, smoothed, has peaks of 1.3 at 5.7 eV and 2.2 at 7.6 eV."]}, "run_times": {"this_property": ["HSE06 single point with band energies (26 atoms, 16 k-points, bands at 4 k-points): 39 s on 16 vCPUs (AMD EPYC).", "r²SCAN single point with independent-particle optics, 2 runs (26 atoms, 60 k-points): 44 s (1 k-point for the optics, 49 empty bands) and 7.0 min (79 empty bands) on 16 vCPUs (AMD EPYC).", "Together these used 2.2 vCPU-hours."]}}